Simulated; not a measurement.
{"formula": "TiO2", "space_group": "P2_1/c", "property": "relaxed structure and formation energy", "method": {"name": "r²SCAN", "program": "dft", "known_error": "On oxides and halides in our tests, it missed measured formation enthalpies by 0.07 eV per atom and volumes by 1% on average. Its competing phases and elements may have used one too. Put on one zero, their energies agreed within 0.13 meV per atom in nine of ten, but about one magnetic run in fifty ended in another state."}, "notes": ["A learned potential took the relaxation's first steps, and DFT finished it. No distortion of lower symmetry was looked for, except any that an order of spins or orbitals brings, so the crystal may be unstable against one.", "The hull is built from a list of measured and predicted phases of these elements, in the same method. Most of those were relaxed by a learned potential and then loosely by DFT, which in a few left the potential's cell as it was.", "In our tests the cohesive energies of 22 transition metals missed by 0.4 eV per atom on average, and a compound carries its elements' errors in proportion.", "A label such as O1 counts that element's sites, in the structure's order.", "The formation energy is relative to ω-Ti (lower in r²SCAN than its usual form) and O₂ molecules.", "The gap in r²SCAN is typically 20 to 30% too narrow, by our tests."], "values": {"formation_energy_eV_per_atom": -3.285, "energy_above_hull_meV_per_atom": 41, "cohesive_energy_eV_per_atom": 6.74, "band_gap_eV": 2.7, "gap_is_direct": false, "least_direct_gap_eV": 2.77, "density_g_per_cm3": 4.57, "volume_Å3_per_atom": 9.67, "magnetic_order": "none", "dimensions_of_bonding": 3, "is_polar": false, "nearest_neighbours_Å": {"Ti–O": 1.86}, "neighbours": {"Ti": "7 O at 1.86 to 2.22 Å", "O1": "4 Ti (2 at 1.99, 1 at 2.12 and 1 at 2.22 Å)", "O2": "3 Ti (1 at 1.86, 1 at 1.97 and 1 at 2.03 Å)"}, "shortest_distances_of_other_pairs_Å": {"Ti–Ti": 3.16}, "lowest_mixture_of_other_formulas": [{"formula": "Ti9O17", "space_group": "P-1", "share_of_atoms": 0.963, "formation_energy_eV_per_atom": -3.296, "structure_is_from": "the Materials Project"}, {"formula": "O2", "space_group": "C2/m", "share_of_atoms": 0.037, "formation_energy_eV_per_atom": -0.028, "structure_is_from": "the Materials Project"}], "energy_above_that_mixture_meV_per_atom": -110}, "measured": ["Measured on TiO2 (phase not stated): band gap 3.1 eV (298 K).", "Measured on TiO2 (phase not stated): band gap 3.2 eV.", "Measured on TiO2 (anatase, I41/amd): band gap 3.2 eV.", "Measured on TiO2 (rutile, P42/mnm): cohesive energy 6.63 eV per atom.", "Measured on TiO2 (phase not stated): cohesive energy 1913 kJ/mol (enthalpy of atomisation at 298.15 K).", "Measured on TiO2 (phase not stated): cohesive energy 456 kcal/mol (total bonding energy per mole of formula units).", "Measured: density 4.72 g/cm³ (akaogiite).", "Measured on TiO2 (phase not stated): formation enthalpy -944.7 kJ/mol (298 K).", "Measured on TiO2 (anatase, I41/amd): smallest direct gap 3.98 eV (experiment quoted from earlier work).", "Measured on TiO2 (anatase, I41/amd): smallest direct gap 3.5 eV.", "Measured: volume 8.68 Å³/atom (diffraction)."], "structure": {"cell": {"a": 4.804, "b": 4.866, "c": 5.04, "beta": 99.87}, "sites": [["Ti", "4e", 0.223, 0.0545, 0.2855], ["O", "4e", 0.0537, 0.742, 0.5366], ["O", "4e", 0.4365, 0.1777, 0.6477]], "relaxed_in": "r²SCAN", "before_relaxation": {"source": "a calculated one from the Materials Project", "space_group": "P2_1/c", "cell": {"a": 4.813, "b": 4.872, "c": 5.041, "beta": 99.86}, "sites": [["Ti", "4e", 0.2226, 0.0528, 0.2869], ["O", "4e", 0.0546, 0.7424, 0.5332], ["O", "4e", 0.4362, 0.177, 0.6484]]}}, "notes_on_the_results": {"notes": ["Through its 7 O, Ti shares edges with 7 Ti, and corners with 4 Ti.", "The crystal lies 41 meV per atom above another structure of this formula, a measured one (COD 7206075) in space group I4_1/amd. That structure has a formation energy of −3.326 eV per atom and 11.4 Å³ per atom, and is listed with 6 atoms in its primitive cell. On its own mesh of k-points, that structure's gap is 2.5 eV in r²SCAN.", "Another structure of this formula, a measured one (COD 9001681) in space group P4_2/mnm, lies 27 meV per atom below the crystal.", "This formula's usual form at room temperature is the measured one in space group P4_2/mnm, though that isn't the lowest in this calculation.", "No moments survive from a start with parallel spins.", "The band gap is indirect, from Γ to the zone-boundary point k = (0.5, 0, 0). The least direct gap lies at a point near k = (0.43, 0, 0.14). Here k is in the reciprocal axes of the conventional cell."]}, "run_times": {"relaxation_and_ground_state": ["The learned potential PET-MAD, first guess at the structure, which DFT may not use (12 atoms): 10 s on 4 vCPUs (Intel Xeon).", "r²SCAN single point, 2 runs (12 atoms): 10 s (320 k-points) and 11 s (90 k-points, spin-polarised) on 4 vCPUs (AMD EPYC).", "r²SCAN relaxation (12 atoms, 90 k-points, 7 steps): 14 s on 4 vCPUs (AMD EPYC).", "r²SCAN single point with band energies (12 atoms, 90 k-points, bands at 181 k-points): 6 s on 16 vCPUs (AMD EPYC).", "r²SCAN single point with band energies (12 atoms, 90 k-points, bands at 48 k-points): 9 s on 4 vCPUs (AMD EPYC).", "Together these used 5.2 vCPU-minutes."]}}